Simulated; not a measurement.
{"formula": "LaTa3O9", "space_group": "Pnma", "property": "lattice thermal conductivity", "of": {"temperature_K": 300}, "method": {"name": "the phonons' Boltzmann equation with three-phonon, four-phonon and isotope scattering, and wave-like tunnelling between branches, on forces from r²SCAN", "program": "The DFT code, phono3py 4.13 and FourPhonon 1.3, with our own scripts for the force constants", "known_error": "In our test of r²SCAN near 300 K on 44 crystals that are bonded in three dimensions, it lay typically 13% above single crystals' measured values and 50% above polycrystals', and one in ten was off by a factor of 2. Our tests had no runs at half the displacements."}, "notes": ["The conductivity is a mean over directions, for the perfect lattice as it is at 0 K, whether or not that survives to this temperature.", "The force constants were fitted to the forces in 36 randomly displaced supercells, with Born charges found by perturbation theory with r²SCAN.", "The strongest bonds set the cubic forces' share, which says little of a loosely held atom.", "The carriers' medians are weighted by the heat that each mode carries, and that of the free path needn't be the product of the other two. These medians follow whichever modes still carry the heat, so more scattering can raise them.", "The carriers' speed along a direction is only its part that way, and the figures that name no direction are of the mean.", "Branches are counted from the lowest at each wavevector.", "The phonons' mesh has 75 wavevectors, and a listed mode's share of the heat is that of all its equivalent wavevectors together. The modes nearest Γ also stand for the longer waves that the mesh misses, so their shares, and those of the lowest frequencies, depend on the mesh.", "Tunnelling between branches is in the conductivity, and is left out of the shares of the heat and of the medians.", "The grains' walls are taken to scatter every phonon. The values by axis within one grain have the bulk crystal's tunnelling.", "An element's sites are numbered in the order in which the structure lists them.", "Wavevectors q are in the reciprocal axes of the conventional cell.", "The values leave out spin–orbit coupling.", "The remaining notes are on the crystal's structure and ground state.", "In a wide-gap oxide of Ti, V, Nb, Ta, Mo or W, the gap in r²SCAN is typically 0 to 15% below the measured edge of absorption, by our tests."], "structure": {"cell": {"a": 6.589, "b": 7.685, "c": 12.528}, "sites": [["La", "4c", 0.0486, 0.25, 0.5231], ["Ta", "4a", 0, 0, 0], ["Ta", "8d", 0.2188, 0.0022, 0.2836], ["O", "4c", 0.1918, 0.25, 0.3186], ["O", "4c", 0.2938, 0.25, 0.7959], ["O", "4c", 0.4364, 0.25, 0.5204], ["O", "8d", 0.0271, 0.0327, 0.1565], ["O", "8d", 0.0899, 0.017, 0.6657], ["O", "8d", 0.2165, 0.5278, 0.4568]], "relaxed_in": "r²SCAN", "starting_structure": "a measured one from the Crystallography Open Database"}, "values": {"conductivity_W_per_m_K": 2.9, "conductivity_by_axis_W_per_m_K": {"a": 2.0, "b": 5.1, "c": 1.7}, "isotopically_pure_conductivity_W_per_m_K": 3.0, "conductivity_in_100_nm_grains_W_per_m_K": 2.7, "conductivity_by_axis_within_one_100_nm_grain_W_per_m_K": {"a": 1.9, "b": 4.5, "c": 1.6}, "frequency_below_which_heat_is_carried_in_100_nm_grains_cm-1": {"50%": 89, "90%": 384}, "percent_of_heat_by_the_lowest_three_branches_in_100_nm_grains": 19, "lattice_thermal_diffusivity_mm2_per_s": 1.1, "isochoric_heat_capacity_MJ_per_m3_K": 2.58, "heat_carriers": {"median_free_path_nm": 5.7, "median_speed_km_per_s": 2.4, "median_lifetime_ps": 1.7, "percent_of_heat_capacity_that_carries_half_the_heat": 2.8}, "heat_carriers_along_the_best_direction": {"median_speed_km_per_s": 2.4, "median_lifetime_ps": 1.6, "percent_of_heat_capacity_that_carries_half_the_heat": 1.9}, "heat_carriers_along_the_worst_direction": {"median_speed_km_per_s": 1.5, "median_lifetime_ps": 2.4, "percent_of_heat_capacity_that_carries_half_the_heat": 0.87}, "frequency_below_which_heat_is_carried_cm-1": {"50%": 82, "90%": 343}, "percent_of_heat_by_frequency_cm-1": {"0 to 100": 60, "100 to 200": 22, "200 to 300": 5, "300 to 400": 4, "400 to 500": 2, "500 to 600": 2, "over 600": 4}, "percent_of_heat_by_branch": {"1": 11, "2": 11, "3": 4, "4": 7, "5": 4, "6": 5, "7 to 156": 59}, "modes_that_carry_the_most_heat": [{"branch": 2, "at": "q = (0, 1/5, 0)", "equivalent_wavevectors": 2, "frequency_cm-1": 28, "speed_km_per_s": 3.1, "lifetime_ps": 55, "percent_of_heat": 7.9}, {"branch": 1, "at": "q = (0, 1/5, 1/3)", "equivalent_wavevectors": 4, "frequency_cm-1": 41, "speed_km_per_s": 3.0, "lifetime_ps": 12, "percent_of_heat": 3.1}, {"branch": 1, "at": "q = (0, 1/5, 0)", "equivalent_wavevectors": 2, "frequency_cm-1": 24, "speed_km_per_s": 2.5, "lifetime_ps": 25, "percent_of_heat": 2.4}, {"branch": 13, "at": "q = (1/5, 1/5, 1/3)", "equivalent_wavevectors": 8, "frequency_cm-1": 93, "speed_km_per_s": 3.9, "lifetime_ps": 1.8, "percent_of_heat": 1.7}, {"branch": 10, "at": "q = (1/5, 1/5, 0)", "equivalent_wavevectors": 4, "frequency_cm-1": 81, "speed_km_per_s": 3.7, "lifetime_ps": 3.3, "percent_of_heat": 1.4}, {"branch": 1, "at": "q = (0, 2/5, 1/3)", "equivalent_wavevectors": 4, "frequency_cm-1": 60, "speed_km_per_s": 2.5, "lifetime_ps": 10, "percent_of_heat": 1.4}, {"branch": 4, "at": "q = (1/5, 0, 1/3)", "equivalent_wavevectors": 4, "frequency_cm-1": 44, "speed_km_per_s": 2.7, "lifetime_ps": 5.9, "percent_of_heat": 1.3}, {"branch": 6, "at": "q = (1/5, 0, 0)", "equivalent_wavevectors": 2, "frequency_cm-1": 59, "speed_km_per_s": 3.2, "lifetime_ps": 5.4, "percent_of_heat": 1.1}], "heat_capacity_weighted_anharmonic_linewidth_percent_of_frequency": 3.6, "cubic_forces_at_classical_thermal_displacements_percent_of_harmonic": 13, "four_phonon_percent_of_heat_carrying_phonons_scattering": 7, "tunnelling_percent_of_conductivity": 33}, "ground_state": {"method": "r²SCAN", "program": "dft", "energy_above_hull_meV_per_atom": 0, "magnetic_order": "none"}, "notes_on_the_results": {"notes": ["Each supercell was also run at half its displacements. The harmonic constants were fitted to the combination of both sets of forces in which the quartic ones cancel.", "The mean conductivity may not be converged, since in the relaxation-time approximation it changes by 13% between a coarser mesh of phonons and this one.", "The values by direction may not be converged either, since the mesh of phonons has only 75 wavevectors.", "The value along b is rough, since in the relaxation-time approximation it changes by 24% between a coarser mesh of phonons and this one.", "The conductivity would be 7% higher without four-phonon scattering, and 9% lower in the relaxation-time approximation.", "Our own correction for the longest sound waves, which phono3py's mesh samples poorly, gives 7% of the conductivity.", "Tunnelling isn't calculated again for the mean values without four-phonon scattering, with one isotope of each element and in grains, but is held at 0.96 W/(m K).", "By the fitted force constants, the lowest optical mode at Γ is 9 cm⁻¹, moving the atoms mostly along b, with 95% of its kinetic energy on Ta (75% on Ta1 and 20% on Ta2); and the lowest mode of the waves that double the cell, at q = (0, 0, 1/2), is 13 cm⁻¹, moving the atoms mostly along b, with 97% of its kinetic energy on Ta (96% on Ta1). Under 40 cm⁻¹ the fit can be off by tens of cm⁻¹, and can hide a weak instability.", "A separate calculation of its harmonic spectrum, by frozen waves, found no imaginary mode at its own wavevectors."]}, "run_times": {"this_property": ["Drawing of randomly displaced supercells: 5 s on 4 vCPUs (Intel Xeon).", "r²SCAN single point, 46 runs: from 20 s (156 atoms, 2 k-points) to 9.2 min (260 atoms, 2×2×2 k-mesh) on 16 vCPUs, summing to 2.3 h.", "r²SCAN single point, 30 runs: from 2.6 min (208 atoms, 3 k-points) to 11 min (208 atoms, 4 k-points) on 4 vCPUs (Intel Xeon), summing to 2.9 h.", "r²SCAN DFPT permittivity and Born charges with their ground state (52 atoms, 18 k-points, further k-points of its own for the field's response): 1.9 min on 16 vCPUs (AMD EPYC).", "phono3py and FourPhonon, phonon Boltzmann transport with three-phonon scattering and randomly sampled four-phonon processes, after a fit of force constants to given forces (52 atoms, 75 three-phonon q-points): 16 min on 16 vCPUs (AMD EPYC).", "Together these used 53 vCPU-hours."]}}